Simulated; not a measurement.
{"formula": "BaSb2", "space_group": "P2_1/m", "property": "Seebeck coefficient against doping and temperature", "of": {"carriers": "holes"}, "method": {"name": "Boltzmann equation at a constant relaxation time, on r²SCAN's bands with spin–orbit coupling and without rVV10", "program": "The DFT code and BoltzTraP2 26.3.1", "known_error": "In our tests on six undoped semimetals at 300 K, it had the wrong sign in four, and missed the measured coefficients by 9 to 177 μV/K. In later tests with the DFT code on ScAs and WSi₂, whose bands overlap by over 1 eV, it had the right signs, and missed their small coefficients by up to 7 μV/K. Our only test on a doped crystal whose bands overlap by over 0.1 eV in r²SCAN was Cu₃SbSe₄, which is really a semiconductor, and there it missed measured coefficients by up to 340 μV/K. Our checks add no k-points between the lines that a note describes, so a value can occasionally be off by several times what they show, above all where many bands cross near an edge, as in a supercell."}, "notes": ["Each mass is that of one parabolic band with as many holes and the same conductivity or Seebeck coefficient. Those are of the holes alone, and count the undoped crystal's own among them.", "The values without an axis are for grains of all orientations side by side. In so low a symmetry the axes are the conductivity's principal ones, which are found anew at each doping and temperature.", "While one sign of carrier conducts, the coefficient depends on how the relaxation time changes with energy, and not on its length. The second set of values has scattering in proportion to the density of states, which in doped crystals missed measurements by more, nearly always falling short, and sometimes had the wrong sign. Among undoped semimetals it had the measured sign in CoSi, NbP, NbAs, TaAs and ScAs, but on r²SCAN's bands not in Fe₂VAl.", "Doping only moves the Fermi level in the static crystal's bands, which is crude at 10²¹ per cm³. Phonon drag and polarons are left out, and whether the crystal can be so doped or so heated isn't calculated."], "caution": "Some of these results are doubtful; see the notes after them.", "values": {"net_doping_per_cm3": [1e+18, 1e+19, 1e+20, 1e+21], "seebeck_coefficient_microvolt_per_K": {"300 K": [-32, -28, 21, 16], "600 K": [-34, -30, 17, 32], "900 K": [-35, -32, -1, 44]}, "seebeck_coefficient_with_scattering_by_density_of_states_microvolt_per_K": {"300 K": [13, 16, 39, 5], "600 K": [20, 22, 31, 8], "900 K": [22, 23, 27, 10]}, "seebeck_coefficient_by_axis_microvolt_per_K": {"best conducting": {"300 K": [-65, -60, 51, 22], "600 K": [-71, -66, -6, 41], "900 K": [-68, -65, -29, 56]}, "second": {"300 K": [47, 51, 15, 4], "600 K": [62, 64, 71, 11], "900 K": [47, 48, 59, 18]}, "third": {"300 K": [-88, -97, -144, 22], "600 K": [-101, -101, -76, 43], "900 K": [-73, -71, -42, 56]}}, "conductivity_over_relaxation_time_1e18_per_ohm_m_s": {"300 K": [11, 11, 10, 46], "600 K": [15, 15, 15, 45], "900 K": [21, 21, 21, 43]}, "conductivity_over_relaxation_time_by_axis_1e18_per_ohm_m_s": {"best conducting": {"300 K": [15, 15, 16, 73], "600 K": [24, 24, 22, 72], "900 K": [35, 35, 33, 69]}, "second": {"300 K": [11, 11, 13, 44], "600 K": [14, 14, 18, 42], "900 K": [18, 18, 20, 40]}, "third": {"300 K": [6.2, 5.9, 2.5, 23], "600 K": [7.0, 6.8, 5.1, 21], "900 K": [9.0, 8.9, 8.1, 19]}}, "undoped_seebeck_coefficient_microvolt_per_K": {"300 K": -32, "600 K": -35, "900 K": -36}, "undoped_seebeck_coefficient_with_scattering_by_density_of_states_microvolt_per_K": {"300 K": 12, "600 K": 20, "900 K": 22}, "undoped_seebeck_coefficient_by_axis_microvolt_per_K": {"best conducting": {"300 K": -65, "600 K": -72, "900 K": -69}, "second": {"300 K": 47, "600 K": 62, "900 K": 46}, "third": {"300 K": -87, "600 K": -101, "900 K": -73}}, "undoped_conductivity_over_relaxation_time_1e18_per_ohm_m_s": {"300 K": 11, "600 K": 15, "900 K": 21}, "undoped_conductivity_over_relaxation_time_by_axis_1e18_per_ohm_m_s": {"best conducting": {"300 K": 15, "600 K": 24, "900 K": 35}, "second": {"300 K": 11, "600 K": 14, "900 K": 18}, "third": {"300 K": 6.3, "600 K": 7.0, "900 K": 9.0}}, "undoped_carriers_of_each_sign_per_cm3": {"300 K": 5.7e+19, "600 K": 9.6e+19, "900 K": 1.6e+20}, "fermi_level_below_the_valence_band_top_eV": {"300 K": [0.05, 0.06, 0.1, 0.4], "600 K": [0.06, 0.07, 0.11, 0.4], "900 K": [0.08, 0.08, 0.11, 0.39]}, "conductivity_mass_in_electron_masses": {"300 K": [0.36, 0.36, 0.38, 0.61], "600 K": [0.39, 0.39, 0.4, 0.63], "900 K": [0.44, 0.44, 0.45, 0.67]}, "seebeck_mass_in_electron_masses": {"300 K": [0.67, 0.66, 0.63, 0.54], "600 K": [0.68, 0.68, 0.69, 0.54], "900 K": [0.69, 0.69, 0.68, 0.54]}, "highest_power_factor_over_relaxation_time_1e10_W_per_m_K2_s": {"300 K": 5.2, "600 K": 10, "900 K": 11}, "doping_at_that_power_factor_per_cm3": {"300 K": 3e+20, "600 K": 4e+20, "900 K": 6e+20}, "seebeck_coefficient_at_that_power_factor_microvolt_per_K": {"300 K": 51, "600 K": 63, "900 K": 59}, "overlap_of_these_bands_eV": 0.11}, "structure": {"cell": {"a": 5.194, "b": 4.388, "c": 9.469, "beta": 101.13}, "sites": [["Ba", "2e", 0.0859, 0.25, 0.2152], ["Sb", "2e", 0.4536, 0.25, 0.8965], ["Sb", "2e", 0.6704, 0.25, 0.4782]], "relaxed_in": "r²SCAN+rVV10", "starting_structure": "a calculated one from the Materials Project"}, "ground_state": {"method": "r²SCAN+rVV10", "program": "dft", "energy_above_hull_meV_per_atom": 0, "magnetic_order": "none"}, "notes_on_the_results": {"notes": ["The undoped crystal's own electrons and holes change the coefficient by 10 μV/K or more up to 10²⁰ per cm³ at 300 K, up to 10²⁰ at 600 K and up to 10²⁰ at 900 K, and the second set's often at heavier doping and lower temperature too. Those values, of which some even have their sign reversed, hang on the overlap, and on giving electrons and holes the same relaxation time. r²SCAN can close a real gap.", "The bands have an overlap of 0.11 eV, against an overlap of 0.15 eV without spin–orbit coupling. A narrow gap or an overlap can change much with the method, and these results with it.", "Within 0.3 eV of their top, the valence bands have maxima at the zone-boundary point k = (0, 0, 0.5) (one valley), at a point near k = (0.5, 0.06, −0.06) (2 valleys, 0.14 eV lower) and at a point near k = (0.36, 0, 0.15) (2 valleys, 0.18 eV lower). Here k is in the reciprocal axes of the conventional cell. Valleys with a barrier of under 15 meV between them count as one. Where two bands cross, the interpolation can make the crossing look like a valley.", "The sums count the calculated bands' states within 1.2 eV of the band edges, with BoltzTraP2's limit on the Fermi function's argument (fd._FD_XMAX) set to 60. For the second set, our script finds the mean squared velocity at each energy in bins of 0.005 meV, on up to eight randomly shifted k-meshes.", "BoltzTraP2 interpolated the bands from 2,383 k-points that symmetry leaves distinct, and misses further points near the edges by about 2 meV. The crystal's lattice planes lie up to 9.3 Å apart, so each k-point near a band edge was put on a line of 16 across the zone, at right angles to those planes. As a check, the sums were repeated with lines of half as many, and with a Fourier series that is smoother from one line to the next, and on a coarser mesh of the interpolated bands, each time with other random shifts. That changes the given tables of Seebeck coefficients and conductivities by 3% or less, with a coefficient's size taken as at least 86 μV/K and at most 500.", "If the real crystal has a gap, even HSE06 may leave it too narrow or closed, since the structure was relaxed without one, which can move the bonds that set it.", "The undoped values hang on the overlap, and the coefficient above all on the assumption that electrons and holes have the same relaxation time. At 300, 600 and 900 K the two sets disagree even in its sign, so the bands alone don't settle it.", "The highest power factor is sought among the dopings of 10¹⁷ to 10²¹ per cm³ that give the coefficient the carriers' own sign, and leave the Fermi level within 0.5 eV of the overlap. At 300, 600 and 900 K its coefficient is under 100 μV/K in size, so the carriers' own conduction of heat would leave a poor thermoelectric.", "The remaining notes are on the crystal's structure and ground state.", "The ground state's bands, in r²SCAN+rVV10, touch or overlap only slightly, and that functional can close a real gap."]}, "run_times": {"this_property": ["r²SCAN single point, 2 runs (6 atoms): 9 s (48 k-points) and 21 s (432 k-points) on 4 vCPUs (AMD EPYC).", "r²SCAN single point with band energies (6 atoms, 224 k-points, bands at 318 k-points): 22 s on 16 vCPUs (AMD EPYC).", "r²SCAN single point with band energies, 2 runs (6 atoms, 224 k-points): 15 s (bands at 32 k-points) and 16 s (bands at 27 k-points) on 4 vCPUs (AMD EPYC).", "r²SCAN+SOC single point with band energies, 12 runs (6 atoms, 240 k-points): from 19 s (bands at 16 k-points) to 94 s (bands at 230 k-points) on 16 vCPUs, summing to 12 min.", "BoltzTraP2, band interpolation and Boltzmann transport, 3 runs (6 atoms, 7 bands): from 92 s (1,237 irreducible k-points) to 3.0 min (2,383 irreducible k-points) on 16 vCPUs, summing to 7.0 min.", "BoltzTraP2, band interpolation and Boltzmann transport (6 atoms, 7 bands, 2,383 irreducible k-points): 82 s on 4 vCPUs (AMD EPYC).", "BoltzTraP2, band interpolation and search for valleys (6 atoms, 7 bands, 549 irreducible k-points): 22 s on 4 vCPUs (AMD EPYC).", "Together these used 5.5 vCPU-hours."]}}